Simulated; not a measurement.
{"formula": "KAsSe2", "space_group": "Cc", "property": "band gap", "method": {"name": "HSE06, without phonons or spin–orbit coupling, but for the values that name the coupling", "program": "dft", "known_error": "In our tests on 150 semiconductors to which it gave 1 to 4 eV, HSE06 missed the measured gap by 0.3 eV on average, and was up to about 1 eV too narrow in ionic ones."}, "notes": ["HSE06's band edges were sought on its k-mesh, at points where the ground state's bands lie at or near their edges, and where its own levels pointed to a narrower gap. So a place that symmetry doesn't fix is usually taken from those bands, and is only rough.", "In our tests on 16 gaps under 4 eV, HSE06 with the coupling was 0.2 eV narrower than measured on average, and it can be 1 eV narrower in an ionic crystal.", "Coordinates of k are in the reciprocal axes of the conventional cell."], "structure": {"cell": {"a": 7.725, "b": 10.443, "c": 12.548, "beta": 106.95}, "sites": [["K", "4a", 0, 0.0304, 0], ["K", "4a", 0.205, 0.2778, 0.7652], ["As", "4a", 0.1005, 0.4086, 0.092], ["As", "4a", 0.2771, 0.1775, 0.3233], ["Se", "4a", 0.0565, 0.0242, 0.2613], ["Se", "4a", 0.106, 0.3786, 0.2885], ["Se", "4a", 0.3022, 0.2615, 0.0567], ["Se", "4a", 0.3045, 0.1973, 0.5234]], "relaxed_in": "r²SCAN+rVV10", "starting_structure": "a measured one from the Crystallography Open Database"}, "values": {"band_gap_eV": 2.29, "gap_type": "indirect", "valence_top_at": "near k = (0, 0.35, 0)", "conduction_bottom_at": "near k = (0.05, 1, 0.16)", "least_direct_gap_eV": 2.39, "least_direct_gap_at": "near k = (0.05, 1, 0.16)", "band_gap_with_spin_orbit_eV": 2.21}, "ground_state": {"method": "r²SCAN+rVV10", "program": "dft", "energy_above_hull_meV_per_atom": 0, "band_gap_eV": 1.77, "magnetic_order": "none"}, "notes_on_the_results": {"notes": ["The gap with spin–orbit coupling is HSE06's, less the 0.08 eV that the coupling takes from the gap in r²SCAN on this structure."]}, "run_times": {"this_property": ["HSE06 single point with band energies (16 atoms, 30 k-points, bands at 7 k-points): 57 s on 32 vCPUs (AMD EPYC).", "r²SCAN single point (16 atoms, 24 k-points): 18 s on 4 vCPUs (AMD EPYC).", "r²SCAN single point (16 atoms, 75 k-points): 26 s on 16 vCPUs (Intel Xeon).", "r²SCAN single point with band energies, 2 runs (16 atoms, 24 k-points): 27 s (bands at 58 k-points) and 29 s (bands at 80 k-points) on 16 vCPUs (AMD EPYC).", "r²SCAN single point with band energies (16 atoms, 24 k-points, bands at 10 k-points): 32 s on 4 vCPUs (AMD EPYC).", "r²SCAN+SOC single point with band energies (16 atoms, 24 k-points, with a search for the band edges over many further k-points): 2.8 min on 16 vCPUs (AMD EPYC).", "Together these used 1.7 vCPU-hours.", "Of these, the runs added for a study of the band edges with spin–orbit coupling (methods run: r²SCAN, r²SCAN+SOC) used 69 vCPU-minutes.", "A calculation may also rest on runs that weren't added for it."]}}